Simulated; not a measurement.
{"formula": "LiScGe2O6", "space_group": "P2_1/c", "property": "electronic permittivity and Born charges", "method": {"name": "HSE06 perturbation theory, with the ions held, on the structure from r²SCAN", "program": "dft", "known_error": "In our tests of HSE06 on 19 crystals without moments, the electronic permittivity was typically 2% from the measured one, and at worst 35% too low."}, "notes": ["The indices and the reflectance, at normal incidence, hold well below the gap and above the vibrations, and the polarisability is by Clausius and Mossotti's relation. A single permittivity is a mean over directions, and the single index and the reflectance follow from the mean electronic permittivity. The principal indices are listed lowest first, and the birefringence is their spread.", "Tensors have x along a and y in the plane of a and b, and a Born tensor is that of the atom at its site's listed position, with a row for each direction of the field. An element's sites are numbered in the structure's order.", "The structure's stability wasn't tested in HSE06.", "The remaining notes are on the crystal's structure and ground state.", "The gap in r²SCAN is typically 20 to 30% too narrow, by our tests."], "structure": {"cell": {"a": 9.695, "b": 9.108, "c": 5.457, "beta": 102.73}, "sites": [["Li", "4e", 0.2467, 0.0037, 0.4675], ["Sc", "4e", 0.2486, 0.647, 0.4673], ["Ge", "4e", 0.0544, 0.1635, 0.8099], ["Ge", "4e", 0.4498, 0.1613, 0.249], ["O", "4e", 0.1089, 0.1898, 0.1397], ["O", "4e", 0.1336, 0.0052, 0.7383], ["O", "4e", 0.1319, 0.6675, 0.7531], ["O", "4e", 0.365, 0.6699, 0.1847], ["O", "4e", 0.3798, 0.2125, 0.509], ["O", "4e", 0.381, 0.5121, 0.6906]], "relaxed_in": "r²SCAN", "starting_structure": "a calculated one from the Materials Project"}, "values": {"electronic_permittivity": 3.19, "refractive_index": 1.79, "principal_refractive_indices": [1.783, 1.787, 1.789], "birefringence": 0.005, "reflectance_below_the_gap": 0.08, "electronic_polarisability_Å3_per_formula_unit": 11.8, "electronic_permittivity_tensor": [[3.2, 0, 0], [0, 3.19, 0], [0, 0, 3.18]], "born_charges_e": [{"site": "Li", "mean": 1.15, "tensor": [[1.12, 0.06, -0.03], [0.02, 1.16, -0.02], [-0.08, -0.07, 1.18]]}, {"site": "Sc", "mean": 3.81, "tensor": [[3.71, 0.02, 0.17], [-0.1, 3.94, -0.05], [0.19, -0.02, 3.79]]}, {"site": "Ge1", "mean": 3.39, "tensor": [[3.48, -0.28, -0.17], [-0.24, 3.24, 0.23], [-0.09, -0.59, 3.45]]}, {"site": "Ge2", "mean": 3.46, "tensor": [[3.43, 0.55, 0.03], [0.08, 3.42, 0.13], [-0.08, -0.1, 3.53]]}, {"site": "O1", "mean": -1.82, "tensor": [[-1.45, 0.24, 0.17], [0.22, -1.65, -0.61], [0.21, -0.64, -2.37]]}, {"site": "O2", "mean": -1.95, "tensor": [[-1.75, 0.79, -0.18], [0.73, -2.43, 0.32], [-0.13, 0.43, -1.66]]}, {"site": "O3", "mean": -2.09, "tensor": [[-2.67, -0.2, 0.14], [-0.05, -1.71, -0.32], [0, -0.39, -1.9]]}, {"site": "O4", "mean": -2.1, "tensor": [[-2.62, 0.23, 0.12], [0.08, -1.73, 0.4], [0.04, 0.3, -1.93]]}, {"site": "O5", "mean": -1.83, "tensor": [[-1.47, 0.03, 0.18], [0.07, -1.68, -0.68], [0.26, -0.73, -2.35]]}, {"site": "O6", "mean": -2.03, "tensor": [[-1.79, 0.8, -0.43], [0.71, -2.56, 0.71], [-0.32, 0.55, -1.73]]}]}, "ground_state": {"method": "r²SCAN", "program": "dft", "energy_above_hull_meV_per_atom": 1, "magnetic_order": "none"}, "run_times": {"this_property": ["HSE06 single point (40 atoms, 6 k-points): 42 s on 16 vCPUs (Intel Xeon).", "HSE06 DFPT permittivity and Born charges with their ground state (40 atoms, 6 k-points, further k-points of its own for the field's response): 3.1 min on 16 vCPUs (Intel Xeon).", "Together these used 61 vCPU-minutes."]}}